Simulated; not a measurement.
{"formula": "Ca3Pd2Au4", "space_group": "C2/m", "property": "plasma frequency and Fermi velocity", "method": {"name": "r²SCAN", "program": "The DFT code and BoltzTraP2 26.3.1", "known_error": "In our tests on 28 metals, its plasma frequencies missed the measured ones by 13% in the median and were mostly too high, most of all in the magnets Fe and FeSn, at 1.7 and 2.6 times the measured."}, "notes": ["BoltzTraP2 interpolated the bands from 6388 irreducible k-points. The sums over the Fermi surface are at 300 K, without spin–orbit coupling. The plasma frequency is Drude's, unscreened. All electrons are taken to have one mean free path λ, which isn't calculated. Correlations that make electrons heavier are left out."], "values": {"plasma_frequency_eV": 4.49, "rms_fermi_velocity_1e5_m_per_s": 6.65, "resistivity_times_mean_free_path_1e-16_ohm_m2": 17.3, "lowest_plasma_frequency_eV": 3.03, "highest_plasma_frequency_eV": 5.11, "resistivity_times_mean_free_path_along_best_axis_1e-16_ohm_m2": 13.8, "resistivity_times_mean_free_path_along_worst_axis_1e-16_ohm_m2": 33.7}, "structure": {"cell": {"a": 10.139, "b": 4.584, "c": 8.715, "beta": 100.98}, "sites": [["Ca", "2a", 0, 0, 0], ["Ca", "4i", 0.3849, 0, 0.6206], ["Pd", "4i", 0.2839, 0, 0.2455], ["Au", "4i", 0.0931, 0, 0.6335], ["Au", "4i", 0.2874, 0, 0.9232]], "relaxed_in": "r²SCAN", "starting_structure": "a calculated one from the Alexandria database"}, "ground_state": {"method": "r²SCAN", "program": "dft", "energy_above_hull_meV_per_atom": 76, "magnetic_order": "none"}, "notes_on_the_results": {"notes": ["The plasma frequency is 5.11 eV along b, 5.01 at 19° from the normal to the ab plane and 3.03 at 19° from a, with a root mean square of 4.49. On their own k-mesh, these sums have 0.38 states per eV and atom at the Fermi level.", "The resistivity times λ is 13.8 × 10⁻¹⁶ Ω m² along b, 14.1 at 21° from the normal to the ab plane and 33.7 at 14° from [10−1], with a harmonic mean of 17.3."]}, "run_times": {"this_property": ["r²SCAN single point with band energies, 15 runs (9 atoms, 240 k-points): from 9 s (bands at 113 k-points) to 34 s (bands at 1,051 k-points) on 16 vCPUs (AMD EPYC), summing to 6.3 min.", "BoltzTraP2, band interpolation and Boltzmann transport, 4 runs (9 atoms, 4 bands): from 5 s (113 irreducible k-points) to 20 s (2,101 irreducible k-points) on 4 vCPUs (Intel Xeon), summing to 36 s.", "BoltzTraP2, band interpolation and Boltzmann transport (9 atoms, 4 bands, 6,388 irreducible k-points): 2.2 min on 32 vCPUs (AMD EPYC).", "Together these used 2.9 vCPU-hours."]}}